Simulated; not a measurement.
{"formula": "SrIn2SnBr6", "space_group": "R3", "property": "spin–orbit splittings at the band edges", "method": {"name": "r²SCAN with spin–orbit coupling", "program": "dft", "known_error": "In our tests on 11 semiconductors with no atom heavier than tellurium, r²SCAN's split-off energies were typically 5% under the measured ones (in Carrier and Wei, arXiv:cond-mat/0403409), while its gaps are usually too narrow, and its spin splittings have had only one test against measurement (Sakano et al., arXiv:1205.3005)."}, "notes": ["The bands, and so the gap, were made self-consistent with spin–orbit coupling, with no atom moved.", "Coordinates of k are in the reciprocal axes of the conventional cell.", "The remaining notes are on the crystal's structure and ground state.", "The gap of a halide in r²SCAN+rVV10 is typically 25 to 35% too narrow, by our tests."], "caution": "The crystal's structure or ground state is in some doubt; see the notes after the results.", "structure": {"cell": {"a": 8.219, "c": 18.525}, "sites": [["Sr", "3a", 0, 0, 0], ["In", "3a", 0, 0, 0.2292], ["In", "3a", 0, 0, 0.7309], ["Sn", "3a", 0, 0, 0.5021], ["Br", "9b", 0.0387, 0.407, 0.7736], ["Br", "9b", 0.038, 0.6189, 0.2678]], "relaxed_in": "r²SCAN+rVV10", "starting_structure": "a calculated one from the Alexandria database"}, "values": {"r²SCAN_gap_without_the_coupling_eV": 2.87, "r²SCAN_gap_with_the_coupling_eV": 2.82, "valence_top_at": "near k = (0, 0, 1.37)", "conduction_bottom_at": "zone-boundary point k = (0, 0, 1.5)", "valence_spin_splitting_meV": 10, "valence_spin_splitting_coefficient_α_eV_Å": 0.11, "conduction_spin_splitting_meV": 0, "conduction_spin_splitting_coefficient_α_eV_Å": 0.08}, "ground_state": {"method": "r²SCAN+rVV10", "program": "dft", "energy_above_hull_meV_per_atom": 78, "magnetic_order": "none"}, "notes_on_the_results": {"notes": ["Without the coupling, neither edge is a threefold level that lies clear of the other bands, so no split-off energy is given.", "Spins at the valence edge: the band's two branches lie 9.8 meV apart. The edge lies 0.042 Å⁻¹ from the zone-boundary point k = (0, 0, 1.5), where time reversal makes them meet, and 2.0 meV higher than the band there. Near that point they part by 2αk, with a linear coefficient α of 0.11 eV Å along [0 0 1] and 0.08 across it. The spins point towards the point or away from it, in a radial pattern, one way where k lies along [0 0 1] and the other way where it lies across that. Their component along any one axis makes up at most 50% of their squared length, with each direction of k weighted by its splitting squared. Rashba's pattern makes up 1% of the spins' squared length, with the same weights.", "Spins at the conduction edge: the band's two branches lie within 1 meV of each other. Near the zone-boundary point k = (0, 0, 1.5) they part by 2αk, with a linear coefficient α of 0.08 eV Å across [0 0 1] and next to nothing along it. The spins mix Rashba's pattern with a radial one. Their component along any one axis makes up at most 50% of their squared length, with each direction of k weighted by its splitting squared. Rashba's pattern makes up 33% of the spins' squared length, with the same weights.", "The remaining notes are on the crystal's structure and ground state.", "The crystal's relaxation moved far from the starting structure."]}, "run_times": {"this_property": ["r²SCAN single point, 2 runs (10 atoms): 10 s (3×3×3 k-mesh) and 17 s (5×5×5 k-mesh) on 4 vCPUs (Intel Xeon).", "r²SCAN single point with band energies, 2 runs (10 atoms, 3×3×3 k-mesh): 11 s (bands at 3 k-points) and 22 s (bands at 47 k-points) on 4 vCPUs (Intel Xeon).", "r²SCAN+SOC single point with band energies (10 atoms, 3×3×3 k-mesh, with a search for the band edges over many further k-points): 37 s on 16 vCPUs (Intel Xeon).", "Together these used 14 vCPU-minutes."]}}